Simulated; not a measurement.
{"formula": "YS2Cl2", "space_group": "P-1", "property": "electric field gradients and quadrupole couplings", "method": {"name": "r²SCAN+rVV10", "program": "dft", "known_error": "In our tests on 74 crystals, 83 quadrupole couplings of various elements lay typically 10% from the measured ones, and within 25% four times in five, though small ones can be far off."}, "notes": ["The gradients are for atoms at rest. Vzz is the tensor's principal value of largest size. A coupling is the size of eQVzz/h, for the isotope's tabulated quadrupole moment Q (Stone, IAEA, INDC(NDS)-0833, 2021). A site's number counts its element's sites in the structure's order.", "The remaining notes are on the crystal's structure and ground state.", "The gap in r²SCAN+rVV10 is typically 20 to 30% too narrow, by our tests."], "caution": "Some of these results are doubtful; see the notes after them.", "values": {"sites": {"Y": {"Vzz_1e21_V_per_m2": 3.01, "asymmetry": 0.84}, "S1": {"Vzz_1e21_V_per_m2": -19.8, "asymmetry": 0.7, "isotope": "33S", "quadrupole_coupling_size_MHz": 33.2, "highest_NQR_line_MHz": 17.9}, "S2": {"Vzz_1e21_V_per_m2": -19.3, "asymmetry": 0.69, "isotope": "33S", "quadrupole_coupling_size_MHz": 32.4, "highest_NQR_line_MHz": 17.4}, "Cl1": {"Vzz_1e21_V_per_m2": -3.78, "asymmetry": 0.85, "Vzz_axis": "at 90° to its shortest bond (to Y)", "isotope": "35Cl", "quadrupole_coupling_size_MHz": 7.47, "highest_NQR_line_MHz": 4.15}, "Cl2": {"Vzz_1e21_V_per_m2": -4.31, "asymmetry": 0.59, "Vzz_axis": "at 85° to its shortest bond (to Y)", "isotope": "35Cl", "quadrupole_coupling_size_MHz": 8.52, "highest_NQR_line_MHz": 4.5}}}, "structure": {"cell": {"a": 6.908, "b": 7.456, "c": 7.515, "alpha": 121.34, "beta": 88.77, "gamma": 117}, "sites": [["Y", "2i", 0.1687, 0.3357, 0.497], ["S", "2i", 0.0592, 0.1826, 0.7806], ["S", "2i", 0.2201, 0.952, 0.4303], ["Cl", "2i", 0.1417, 0.7228, 0.7702], ["Cl", "2i", 0.41, 0.3772, 0.2303]], "relaxed_in": "r²SCAN+rVV10", "starting_structure": "a calculated one from the Open Quantum Materials Database"}, "ground_state": {"method": "r²SCAN+rVV10", "program": "dft", "energy_above_hull_meV_per_atom": 70, "magnetic_order": "none"}, "notes_on_the_results": {"notes": ["By Löwdin's projections, Cl1's p orbital along the axis of Vzz holds 1.87 electrons, and the two across it 1.79 each on average; Cl2's p orbital along the axis of Vzz holds 1.88 electrons, and the two across it 1.80 each on average. These counts move charge from anions to cations, so they compare only between sites with like neighbours, and to about 0.03 electron. In our tests an imbalance of under 0.2 electron followed the gradient poorly.", "Where the asymmetry is near 1, Vzz's sign and axis say little."]}, "run_times": {"this_property": ["r²SCAN+rVV10 single point with electric field gradients (10 atoms, 150 k-points): 10 s on 16 vCPUs (Intel Xeon).", "r²SCAN+rVV10 single point (10 atoms, 150 k-points): 13 s on 16 vCPUs (Intel Xeon).", "Together these used 6.1 vCPU-minutes."]}}